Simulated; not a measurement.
{"formula": "Ti2Pd2SnGe", "space_group": "Pm", "property": "refractive index and optical absorption", "method": {"name": "r²SCAN by independent particles, moved to HSE06's gap, without excitons, local fields, phonons or spin–orbit coupling", "program": "dft", "known_error": "In our tests on 54 crystals with direct gaps over 1.2 eV, it missed the refractive index measured below the gap by 3% on average, while Abbe numbers were about a quarter too high, and absorption near the edge was often only half the measured."}, "notes": ["The onsets share the error of HSE06's gap. In our tests on nine compounds of Pd, Pt or Ir without moments, none an oxide, fluoride or chloride, HSE06 missed the measured gap by 0.3 eV on average, either way.", "The remaining notes are on the crystal's structure and ground state.", "In an intermetallic compound, boride, carbide or silicide of a transition metal, the gap in r²SCAN can be too wide as well as too narrow."], "values": {"refractive_index_at_long_wavelengths": 4.51, "electronic_permittivity": 20.4, "refractive_index_at_589_nm": 5.81, "refractive_index_at_589_nm_by_polarisation": {"at 32° from c": 5.69, "at 13° from a": 5.84, "along b": 5.92}, "birefringence_at_long_wavelengths": 0.007, "birefringence_at_589_nm": 0.227, "abbe_number": null, "onset_of_direct_absorption_at_1_per_μm_eV": 1.44, "onset_above_band_gap_eV": 0.62, "onset_of_direct_absorption_at_10_per_μm_eV": 1.61, "direct_absorption_at_589_nm_per_μm": 77, "efficiency_of_an_ideal_solar_cell_0.5_μm_thick_by_direct_absorption_percent": 16.4}, "structure": {"cell": {"a": 10.472, "b": 4.273, "c": 10.484, "beta": 109.5}, "sites": [["Ti", "1a", 0, 0, 0], ["Ti", "1a", 0.2423, 0, 0.7519], ["Ti", "1a", 0.4917, 0, 0.4865], ["Ti", "1a", 0.7481, 0, 0.2466], ["Ti", "1b", 0.1191, 0.5, 0.3636], ["Ti", "1b", 0.368, 0.5, 0.1218], ["Ti", "1b", 0.627, 0.5, 0.877], ["Ti", "1b", 0.8674, 0.5, 0.6207], ["Pd", "1a", 0.2411, 0, 0.9985], ["Pd", "1a", 0.4961, 0, 0.7466], ["Pd", "1a", 0.7373, 0, 0.4885], ["Pd", "1a", 0.9967, 0, 0.2406], ["Pd", "1b", 0.1187, 0.5, 0.6292], ["Pd", "1b", 0.3677, 0.5, 0.3621], ["Pd", "1b", 0.6287, 0.5, 0.1292], ["Pd", "1b", 0.8792, 0.5, 0.8793], ["Sn", "1a", 0.4962, 0, 0.9986], ["Sn", "1a", 0.7473, 0, 0.7461], ["Sn", "1a", 0.9949, 0, 0.495], ["Sn", "1b", 0.3686, 0.5, 0.6185], ["Ge", "1a", 0.2448, 0, 0.2452], ["Ge", "1b", 0.1217, 0.5, 0.8743], ["Ge", "1b", 0.6186, 0.5, 0.3699], ["Ge", "1b", 0.8725, 0.5, 0.1224]], "relaxed_in": "r²SCAN", "starting_structure": "a calculated one from the Open Quantum Materials Database"}, "ground_state": {"method": "r²SCAN", "program": "dft", "energy_above_hull_meV_per_atom": 47, "magnetic_order": "none"}, "notes_on_the_results": {"notes": ["Every transition is moved up by 0.20 eV, which makes the least direct gap 0.82 eV, as in HSE06. That is also its band gap.", "The transition across r²SCAN's least direct gap, at Γ, is forbidden or nearly so: its Kane energy 2|p|²/m is under 0.01 eV. The first transition at that point whose mean Kane energy is 1 eV or more lies 1.21 eV higher.", "Direct absorption that is under 1 per μm, but can still matter in a thick piece, begins at the least direct gap of 0.82 eV.", "The polarisations' onsets lie close together: their spread, from where one reaches 1 per μm to where all do, is 0.06 eV.", "Up to 8 eV, the mean ε₂, smoothed by 0.1 eV, has peaks of 40 at 2.1 eV, 18 at 4.2 eV and 10 at 6.1 eV.", "Light of 589 nm lies above the direct gap, so the index there is the real part of a complex one, which we haven't tested and which can change fast with the wavelength. The mean index doesn't rise from 656 nm to 486, where it is 6.43 and 3.22, so it has no Abbe number.", "Sunlight (AM1.5G) offers 53.5 mA/cm² above the band gap of 0.82 eV, of which a film 500 nm thick on a mirror, with no reflection at its front, absorbs 34.2. With only the radiative loss of a perfect absorber with that gap, a film's efficiency would be 16.4%."]}, "run_times": {"this_property": ["HSE06 single point with band energies (24 atoms, 48 k-points, bands at 4 k-points): 1.7 min on 32 vCPUs (Intel Xeon).", "r²SCAN single point with independent-particle optics (24 atoms, 72 k-points, 36-point k-mesh for the optics, 343 bands, k·p interpolation between the k-points): 3.2 min on 16 vCPUs (Intel Xeon).", "r²SCAN single point with independent-particle optics (24 atoms, 72 k-points, 1 k-point for the optics, 113 empty bands): 97 s on 16 vCPUs (Intel Xeon).", "Together these used 2.2 vCPU-hours."]}}